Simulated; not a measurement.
{"formula": "LaPt2Ga", "space_group": "Pnma", "property": "Bader charges", "method": {"name": "r²SCAN, with Bader's analysis of the density", "program": "our DFT code", "known_error": "In our tests on over 100 crystals, our DFT code's and VASP's mean charges of an element differed by 0.01 e in the median, and by about 0.3 e at most, in perchlorates, where our DFT code's match a calculation with all the electrons."}, "notes": ["A Bader charge is not an oxidation state: in a salt it's usually smaller, and in an alloy it also counts how the atoms share the space.", "Our own script averages the atoms' charges, and gives any maximum of the density on a bond between two like atoms of a non-metal or metalloid to those atoms.", "Electrons between the atoms, as in an electride, count as an atom's unless the density has a maximum there.", "The values leave out spin–orbit coupling."], "structure": {"cell": {"a": 7.57, "b": 7.048, "c": 5.949}, "sites": [["La", "4c", 0.0275, 0.25, 0.1513], ["Pt", "8d", 0.1773, 0.0532, 0.5844], ["Ga", "4c", 0.375, 0.25, 0.8505]], "relaxed_in": "r²SCAN", "starting_structure": "a calculated one from the Alexandria database"}, "values": {"mean_charges_e": {"La": 1.62, "Pt": -1.05, "Ga": 0.48}, "mean_basin_volumes_Å3": {"La": 20.2, "Pt": 23.0, "Ga": 13.2}}, "ground_state": {"method": "r²SCAN", "program": "our DFT code", "energy_above_hull_meV_per_atom": 14, "magnetic_order": "none"}, "notes_on_the_results": {"notes": ["The remaining notes are on the crystal's structure and ground state.", "The crystal lies 14 meV per atom above another structure of this formula, one from Alexandria in space group Pnma too but with its atoms arranged differently."]}, "run_times": {"this_property": ["Our DFT code, r²SCAN single point with Bader charges (16 atoms, 300 k-points): 14 s on 16 vCPUs (AMD EPYC)."]}}